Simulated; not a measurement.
{"molecule": "GeMeEt", "what": "The cross section and rate for the ionisation of ethyl(methyl)germanium by electrons, with its polarisability, in the gas", "formula": "C3H8Ge", "ligands": {"Me": "methyl", "Et": "ethyl"}, "about": "Each species is calculated as one molecule in vacuum, in its lowest form found. Molecules are chosen to fill series, and some have never been made.", "series": ["The ions of MMeEt, in the gas", "The ions of GeEtX, in the gas", "The ions of GeMeX, in the gas", "The ions of GeMeₙEt, in the gas", "The ions of GeMe₂₋ₙEtₙ, in the gas"], "method": {"structure": "The lowest form found of the neutral, a singlet, from starts that the learned potential OrbMol-v2 proposed. It was relaxed in ωB97X-D3(BJ), in PySCF.", "cross_section": "The binary-encounter-Bethe (BEB) model of Kim and Rudd (Phys. Rev. A 50, 3954), a formula with no fitted constant, on the binding and kinetic energies of Hartree–Fock orbitals from PySCF 2.15.1. Those are in def2-TZVP. The level with the largest share (96%) of the orbital that ωB97X-D3(BJ)'s ion lacks is moved to ωB97M-V's vertical ionisation energy, as is any that lies above that, and the others keep Hartree–Fock's energies, which are often too deep. The rates depend strongly on those levels, so they're rougher than the peak. It's the total over all the ions that a collision gives, but leaves out excitation followed by autoionisation. Orbitals of like energies are listed together. Atoms beyond Ne have that basis uncontracted, and SBKJC core potentials, after Huo and Kim (Chem. Phys. Lett. 319, 576). Ionisation from those cores is left out.", "on_G₀W₀'s_levels": "The same sum, on ωB97X-D3(BJ)'s orbitals in that basis, with their binding energies from PySCF's G₀W₀ (density-fitted, by analytic continuation), and with no level moved. Each estimates a band of the photoelectron spectrum, without spin–orbit coupling, though beyond about 20 eV a real band often breaks up into satellites. Levels that DFT puts deeper than 40 eV only keep DFT's energies, and are marked so. A level's make-up is Löwdin's, in the free atoms' orbitals.", "dipole_and_polarisability": "ωB97M-V without its VV10 term, in PySCF, with all electrons in x2c-TZVPPall and diffuse functions. The polarisability is the electronic part alone, from the dipole in small static fields."}, "checks_against_measurements": ["On 13 measured peak cross sections of main-group molecules (etchants, CO2 and halides of Si, Ga, Ge and Sn), BEB on Hartree–Fock's levels is off by a mean of 1.54 Å² (20.6%), and it misses the limits that were set beforehand (20% in values, 50% in their differences, and 85% of those with the right sign). Its mean signed error is -9.8%, and its largest is 3.71 Å². Its differences between related molecules are 38% off, and 10 of the 11 that are clearly not zero have the right sign. On those 13, BEB on G₀W₀'s levels is off by 22.7%, and misses the limits too. On 7 more (alcohols, oxides of nitrogen and C2H2), which are too few to judge, the two are off by 12.5% and 20.6%, or 16.1% and 19.5% with a rough value for SiMe4.", "The rates, and the cross sections away from the peak, aren't checked.", "On 240 measured photoelectron bands up to 20 eV, of 50 small closed-shell molecules with no metal (matched in order), G₀W₀ is off by a mean of 0.24 eV (1.6%) and at most 1.0 eV, which passes the limit of 3% that was set beforehand. On 58 measured first bands of closed shells, many with heavy atoms, G₀W₀ is off by a mean of 0.15 eV (1.3%) and at most 0.5 eV, which passes the limit of 3% that was set beforehand. Radicals' aren't checked.", "On 16 measured polarisabilities (of hydrides, halides, three metallocenes and OsO4), ωB97M-V is off by a mean of 0.31 Å³ (3.6%), which passes the limit of 6% that was set beforehand, as do its trends. It had no case like this one, so this counts as unchecked."], "vertical_ionisation_energy_eV": {"ωB97M-V": 8.1, "PBE0-D3(BJ)": 8.0, "r²SCAN-D4": 7.98, "B2GP-PLYP-D3(BJ)": 8.09, "CCSD(T)": 8.25}, "Hartree–Fock_orbitals_[binding_eV,kinetic_eV,electrons]": [[8.2, 17.9, 2, "moved to the ionisation energy"], [10.6, 27.8, 2], [13.2, 27.7, 2], [13.7, 30.8, 2], [14.9, 24.6, 4], [15.1, 26.3, 2], [16.3, 23.6, 2], [17.0, 17.8, 2], [22.7, 32.7, 2], [25.3, 31.2, 2], [27.6, 33.5, 2], [305.0, 435.9, 6]], "BEB_cross_section_Å²": {"10 eV": 0.588, "12 eV": 1.34, "15 eV": 2.59, "20 eV": 5.5, "30 eV": 9.41, "50 eV": 12.3, "70 eV": 12.6, "100 eV": 11.9, "200 eV": 9.1, "500 eV": 5.18, "1000 eV": 3.1}, "its_peak": {"eV": 66, "Å²": 12.6}, "BEB_rate_coefficient_for_Maxwellian_electrons_m³_per_s": {"kT = 2 eV": {"value": 7e-16, "with_the_methods'_highest_and_lowest_ionisation_energies": [6.4e-16, 7.5e-16]}, "kT = 3 eV": {"value": 4.2e-15, "with_the_methods'_highest_and_lowest_ionisation_energies": [4e-15, 4.4e-15]}, "kT = 5 eV": {"value": 2.2e-14, "with_the_methods'_highest_and_lowest_ionisation_energies": [2.1e-14, 2.2e-14]}, "kT = 10 eV": {"value": 9.9e-14, "with_the_methods'_highest_and_lowest_ionisation_energies": [9.7e-14, 1e-13]}}, "on_G₀W₀'s_levels": {"G₀W₀_levels_[binding_eV,kinetic_eV,electrons,make-up]": [[8.2, 19.4, 2, "48% Ge 4p, 21% C 2p"], [10.1, 28.5, 2, "64% C 2p, 21% Ge 4p"], [12.6, 28.3, 2, "52% C 2p, 46% H 1s"], [12.9, 31.3, 2, "69% C 2p, 27% H 1s"], [14.1, 25.6, 6, "61% C 2p, 32% H 1s"], [15.2, 23.9, 2, "64% C 2p, 31% H 1s"], [15.8, 17.7, 2, "49% C 2p, 38% Ge 4s"], [20.2, 33.5, 2, "38% C 2s, 35% H 1s"], [22.2, 31.6, 2, "50% C 2s, 36% H 1s"], [24.0, 33.9, 2, "59% C 2s, 29% H 1s"], [279.0, 435.5, 6, "99% C 1s", "DFT's"]], "BEB_cross_section_Å²": {"10 eV": 0.498, "12 eV": 1.31, "15 eV": 2.85, "20 eV": 6.12, "30 eV": 10.4, "50 eV": 13.4, "70 eV": 13.7, "100 eV": 12.9, "200 eV": 9.79, "500 eV": 5.55, "1000 eV": 3.31}, "its_peak": {"eV": 64, "Å²": 13.7}, "BEB_rate_coefficient_for_Maxwellian_electrons_m³_per_s": {"kT = 2 eV": 6.9e-16, "kT = 3 eV": 4.4e-15, "kT = 5 eV": 2.4e-14, "kT = 10 eV": 1.1e-13}, "agreement": "Its first level, at 8.25 eV, is 2% above ωB97M-V's vertical ionisation energy. Its peak is 9% above that on Hartree–Fock's levels, and its rate at kT = 3 eV is 4% above theirs."}, "in_ωB97M-V": {"dipole_moment_D": 0.79, "mean_polarisability_Å³": 11.3}, "atoms_in_ωB97X-D3(BJ)_Å": "Ge 0.000 0.000 0.000; C 1.337 -0.944 -1.131; H 0.924 -1.251 -2.096; H 2.248 -0.363 -1.288; H 1.613 -1.861 -0.593; C -2.804 -0.936 0.331; C -1.535 -1.169 -0.487; H -3.635 -1.565 -0.003; H -3.131 0.106 0.266; H -2.636 -1.152 1.391; H -1.718 -0.975 -1.555; H -1.209 -2.215 -0.437", "run_times": ["ωB97X-D3(BJ) relaxations of a neutral species, with its vibrations, and its single points in four functionals and with spin–orbit coupling, and its ions at that structure, its Hartree–Fock orbitals and its dipole in small fields, in PySCF (12 atoms): 771 s on 4 vCPUs (AMD EPYC).", "ωB97X-D3(BJ) single points of a neutral and its cation, with the neutral's Hartree–Fock orbitals and G0W0 levels, in PySCF (12 atoms): 74 s on 4 vCPUs (Intel Xeon)."]}